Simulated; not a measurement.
{"formula": "PbBiOsO6", "space_group": "P-31c", "property": "relaxed structure and formation energy", "method": {"name": "r²SCAN", "program": "dft", "known_error": "On oxides and halides in our tests, it missed measured formation enthalpies by 0.07 eV per atom and volumes by 1% on average. Its competing phases and elements may have used any of our builds. Put on one zero, their energies agreed within 0.13 meV per atom in nine of ten, but about one magnetic run in fifty ended in another state."}, "notes": ["A learned potential took the relaxation's first steps, and DFT finished it. No distortion of lower symmetry was looked for, except any that an order of spins or orbitals brings, so the crystal may be unstable against one.", "The values with spin–orbit coupling rest on a further run, with no atom moved and the spins started along c. All the others leave it out. In our tests on four compounds of Pb, formation energies lay 0.12 eV per atom below measured enthalpies on average without the coupling, and 0.03 below with it.", "The hull is built from a list of measured and predicted phases of these elements, in the same method. Most of those were relaxed by a learned potential and then loosely by DFT, which in a few left the potential's cell as it was.", "In our tests the cohesive energies of 22 transition metals missed by 0.4 eV per atom on average, and a compound carries its elements' errors in proportion.", "Without spin–orbit coupling, which lowers free atoms of Tl, Pb, Bi and Po, the cohesive energy is too high.", "The states at the Fermi level are averaged over about 0.1 eV.", "The formation energy is relative to fcc Pb, rhombohedral Bi, hcp Os and O₂ molecules.", "Our list of phases has no other structure of this formula, so none was compared.", "Without a U, r²SCAN can turn an insulating oxide or halide with moments into a metal.", "The magnetic orders were compared without spin–orbit coupling, which is strong on Os, and can change which is lowest.", "r²SCAN can give a metal moments that are too large, or that the real one lacks, and can choose the wrong order."], "values": {"formation_energy_eV_per_atom": -1.148, "energy_above_hull_meV_per_atom": 39, "cohesive_energy_eV_per_atom": 4.51, "band_gap_eV": 0.0, "states_at_fermi_level_per_eV_per_atom": 0.32, "unenhanced_sommerfeld_coefficient_mJ_per_K2_per_mol_of_atoms": 0.76, "density_g_per_cm3": 8.66, "volume_Å3_per_atom": 14.97, "magnetic_order": "ferromagnetic", "kind_of_order_is_decided_in_this_method": true, "net_moment_μB_per_formula_unit": 1.0, "formation_energy_with_spin_orbit_eV_per_atom": -1.06, "band_gap_with_spin_orbit_eV": 0.0, "states_at_fermi_level_with_spin_orbit_per_eV_per_atom": 0.34, "dimensions_of_bonding": 3, "is_polar": false, "nearest_neighbours_Å": {"Os–O": 1.9, "Bi–O": 2.27, "Pb–O": 2.51}, "neighbours": {"Pb": "6 O at 2.51 Å [PbO₆ octahedron]", "Bi": "6 O at 2.27 Å", "Os": "6 O at 1.90 Å [OsO₆ octahedron]", "O": "1 Os at 1.90 Å, 1 Bi at 2.27 Å and 1 Pb at 2.51 Å"}, "shortest_distances_of_other_pairs_Å": {"Bi–Os": 3.25}, "lowest_mixture_of_other_formulas": [{"formula": "Bi2OsO6", "space_group": "Pca2_1", "share_of_atoms": 0.5, "formation_energy_eV_per_atom": -1.238, "structure_is_by_analogy": true}, {"formula": "Pb3O4", "space_group": "P4_2/mbc", "share_of_atoms": 0.194, "formation_energy_eV_per_atom": -1.166, "structure_is_from": "the Materials Project"}, {"formula": "PbOsO4", "space_group": "P2_1/c", "share_of_atoms": 0.167, "formation_energy_eV_per_atom": -1.198, "structure_is_by_analogy": true}, {"formula": "OsO4", "space_group": "C2/c", "share_of_atoms": 0.139, "formation_energy_eV_per_atom": -1.023, "structure_is_from": "the Materials Project"}], "energy_above_that_mixture_meV_per_atom": 39}, "structure": {"cell": {"a": 5.637, "c": 9.791}, "sites": [["Pb", "2b", 0, 0, 0], ["Bi", "2c", "1/3", "2/3", 0.25], ["Os", "2d", "2/3", "1/3", 0.25], ["O", "12i", 0.0485, 0.3947, 0.6405]], "relaxed_in": "r²SCAN", "before_relaxation": {"source": "a calculated one from the Alexandria database", "space_group": "P-31c", "cell": {"a": 5.696, "c": 10.01}, "sites": [["Pb", "2b", 0, 0, 0], ["Bi", "2c", "1/3", "2/3", 0.25], ["Os", "2d", "2/3", "1/3", 0.25], ["O", "12i", 0.0485, 0.3943, 0.6412]]}}, "notes_on_the_results": {"notes": ["Through its 6 O, Pb shares corners with 6 Bi and 6 Os. Through its 6 O, Bi shares edges with 3 Os, and corners with 6 Pb. Through its 6 O, Os shares edges with 3 Bi, and corners with 6 Pb."]}, "run_times": {"relaxation_and_ground_state": ["The learned potential PET-MAD, first guess at the structure, which DFT may not use (18 atoms): 16 s on 4 vCPUs (AMD EPYC).", "r²SCAN single point, 3 runs (18 atoms): from 13 s (75 k-points, spin-polarised, light settings) to 16 s (48 k-points, spin-polarised) on 4 vCPUs (Intel Xeon), summing to 43 s.", "r²SCAN single point, 18 runs (spin-polarised): from 7 s (18 atoms, 144 k-points, light settings) to 2.5 min (36 atoms, 168 k-points) on 16 vCPUs, summing to 10 min.", "r²SCAN relaxation, 3 runs (18 atoms, spin-polarised): from 16 s (196 k-points, 6 steps) to 57 s (336 k-points, 2 steps) on 16 vCPUs, summing to 95 s.", "r²SCAN single point with band energies, 2 runs (18 atoms, 336 k-points, spin-polarised): 34 s (bands at 43 k-points) and 82 s (bands at 222 k-points) on 16 vCPUs (Intel Xeon).", "r²SCAN single point with density of states (18 atoms, 75 k-points, 600-point k-mesh for the density of states, spin-polarised): 21 s on 16 vCPUs (Intel Xeon).", "r²SCAN+SOC single point with density of states (18 atoms, 75 k-points, 600-point k-mesh for the density of states): 4.5 min on 16 vCPUs (Intel Xeon).", "Together these used 5.0 vCPU-hours."]}}